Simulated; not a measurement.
{"series": "Ta on Hf in HfS₂", "what_changes": "the dopant's concentration, and with it the shape of its ordered array", "about": "These values are gathered from the members' own records, and the series may have further members that aren't given here. A pair of members is compared in the methods that have both. The methods disagree on it if two put it in opposite orders, each by more than any stated margin, and it's otherwise too close to tell if one is within that margin. Signs are counted likewise. A percentage is null where the mean size is within the margin. Agreement between methods doesn't show that they're right.", "quantities": [{"quantity": "free electrons for each dopant, with holes negative", "methods_and_checks": ["Plane-wave PAW calculations in VASP 6.6.1 (our patched build) of ordered supercells with the undoped lattice, on r²SCAN's structures (with rVV10 in a layered host), with no spin–orbit coupling. Our own script unfolds their bands onto the host's."], "members": [{"member": "2.08% of the Hf sites (3.1×10²⁰ cm⁻³)", "note": "In r²SCAN, TASK and LAK it has a moment. In r²SCAN and LAK its carriers are neither clearly free nor clearly bound. In r²SCAN and LAK a band edge isn't well defined. In TASK other states lie between the host's edges, so the cell's own gap is narrower.", "TASK": 0.0}, {"member": "4.17% of the Hf sites (6.2×10²⁰ cm⁻³)", "note": "Another site or form lies close, and the other methods might prefer it. In r²SCAN, TASK and LAK it has a moment. In r²SCAN its carriers are neither clearly free nor clearly bound. In r²SCAN, TASK and LAK a band edge isn't well defined.", "TASK": 0.0, "LAK": 0.0}, {"member": "11.1% of the Hf sites (1.7×10²¹ cm⁻³)", "note": "In HSE06, r²SCAN, TASK and LAK it has a moment. In HSE06 and TASK its carriers are neither clearly free nor clearly bound. In HSE06 and TASK a band edge isn't well defined. In r²SCAN and LAK it mixes so much with the band that its mass is rough.", "r²SCAN": 1.0, "LAK": 1.0}]}, {"quantity": "the gap between the cell's own filled and empty bands, at the undoped lattice, in eV", "methods_and_checks": ["Plane-wave PAW calculations in VASP 6.6.1 (our patched build) of ordered supercells with the undoped lattice, on r²SCAN's structures (with rVV10 in a layered host), with no spin–orbit coupling. Our own script unfolds their bands onto the host's. It's over the k-points that were run, and counts the dopant's own bands. It's negative where they overlap, and isn't given where the carriers are clearly free or a band is partly filled."], "members": [{"member": "2.08% of the Hf sites (3.1×10²⁰ cm⁻³)", "note": "In r²SCAN, TASK and LAK it has a moment. In r²SCAN and LAK its carriers are neither clearly free nor clearly bound. In r²SCAN and LAK a band edge isn't well defined. In TASK other states lie between the host's edges, so the cell's own gap is narrower.", "TASK": 0.3}, {"member": "4.17% of the Hf sites (6.2×10²⁰ cm⁻³)", "note": "Another site or form lies close, and the other methods might prefer it. In r²SCAN, TASK and LAK it has a moment. In r²SCAN its carriers are neither clearly free nor clearly bound. In r²SCAN, TASK and LAK a band edge isn't well defined.", "TASK": 0.33, "LAK": 0.262}, {"member": "11.1% of the Hf sites (1.7×10²¹ cm⁻³)", "note": "In HSE06, r²SCAN, TASK and LAK it has a moment. In HSE06 and TASK its carriers are neither clearly free nor clearly bound. In HSE06 and TASK a band edge isn't well defined. In r²SCAN and LAK it mixes so much with the band that its mass is rough."}]}, {"quantity": "the change in the gap between the host's band edges, at the undoped lattice, in eV", "methods_and_checks": ["Plane-wave PAW calculations in VASP 6.6.1 (our patched build) of ordered supercells with the undoped lattice, on r²SCAN's structures (with rVV10 in a layered host), with no spin–orbit coupling. Our own script unfolds their bands onto the host's. None of these functionals has the carriers' dynamical screening, which narrows a real doped crystal's gap, and only the hybrid has part of their exchange. The gap's narrowing by carriers missed our check: for Si in β-Ga₂O₃ and Zn in GaAs, HSE06 gave only about 12% of that inferred from measurements, and the meta-GGAs about 5%. For 11 isovalent dopants in tetrahedral hosts and In₂O₃, HSE06's change of gap, with the lattice free, always had the measured sign, and a median error of 0.02 eV, or 18% (15 to 34% in the meta-GGAs). It missed our check on the differences between one host's dopants. The array's shape matters. For 147 dopants in two shapes of cell, scaled to one concentration, r²SCAN's change of gap differed by a median of 0.012 eV (28% of it), and for one in ten by over 0.04 eV, or more than its own size. The edges are the host's own, at a point 0.17 Å⁻¹ from Γ and at L, and each is the mean of any states that the dopant splits, at one k-point of the cell. Its own states, a split-off one or another valley may lie further into the gap."], "members": [{"member": "2.08% of the Hf sites (3.1×10²⁰ cm⁻³)", "note": "In r²SCAN, TASK and LAK it has a moment. In r²SCAN and LAK its carriers are neither clearly free nor clearly bound. In r²SCAN and LAK a band edge isn't well defined. In TASK other states lie between the host's edges, so the cell's own gap is narrower.", "TASK": -0.032}, {"member": "4.17% of the Hf sites (6.2×10²⁰ cm⁻³)", "note": "Another site or form lies close, and the other methods might prefer it. In r²SCAN, TASK and LAK it has a moment. In r²SCAN its carriers are neither clearly free nor clearly bound. In r²SCAN, TASK and LAK a band edge isn't well defined."}, {"member": "11.1% of the Hf sites (1.7×10²¹ cm⁻³)", "note": "In HSE06, r²SCAN, TASK and LAK it has a moment. In HSE06 and TASK its carriers are neither clearly free nor clearly bound. In HSE06 and TASK a band edge isn't well defined. In r²SCAN and LAK it mixes so much with the band that its mass is rough.", "r²SCAN": -0.19, "LAK": -0.199}]}, {"quantity": "the change in the gap once the lattice is free, in eV", "methods_and_checks": ["Plane-wave PAW calculations in VASP 6.6.1 (our patched build) of ordered supercells with the undoped lattice, on r²SCAN's structures (with rVV10 in a layered host), with no spin–orbit coupling. Our own script unfolds their bands onto the host's. None of these functionals has the carriers' dynamical screening, which narrows a real doped crystal's gap, and only the hybrid has part of their exchange. The gap's narrowing by carriers missed our check: for Si in β-Ga₂O₃ and Zn in GaAs, HSE06 gave only about 12% of that inferred from measurements, and the meta-GGAs about 5%. For 11 isovalent dopants in tetrahedral hosts and In₂O₃, HSE06's change of gap, with the lattice free, always had the measured sign, and a median error of 0.02 eV, or 18% (15 to 34% in the meta-GGAs). It missed our check on the differences between one host's dopants. The array's shape matters. For 147 dopants in two shapes of cell, scaled to one concentration, r²SCAN's change of gap differed by a median of 0.012 eV (28% of it), and for one in ten by over 0.04 eV, or more than its own size. The edges are the host's own, at a point 0.17 Å⁻¹ from Γ and at L, and each is the mean of any states that the dopant splits, at one k-point of the cell. Its own states, a split-off one or another valley may lie further into the gap. To that is added the undoped host's change of gap, in r²SCAN+rVV10, under the strain that would free the doped cell."], "members": [{"member": "2.08% of the Hf sites (3.1×10²⁰ cm⁻³)", "note": "In r²SCAN, TASK and LAK it has a moment. In r²SCAN and LAK its carriers are neither clearly free nor clearly bound. In r²SCAN and LAK a band edge isn't well defined. In TASK other states lie between the host's edges, so the cell's own gap is narrower.", "TASK": -0.042}, {"member": "4.17% of the Hf sites (6.2×10²⁰ cm⁻³)", "note": "Another site or form lies close, and the other methods might prefer it. In r²SCAN, TASK and LAK it has a moment. In r²SCAN its carriers are neither clearly free nor clearly bound. In r²SCAN, TASK and LAK a band edge isn't well defined."}, {"member": "11.1% of the Hf sites (1.7×10²¹ cm⁻³)", "note": "In HSE06, r²SCAN, TASK and LAK it has a moment. In HSE06 and TASK its carriers are neither clearly free nor clearly bound. In HSE06 and TASK a band edge isn't well defined. In r²SCAN and LAK it mixes so much with the band that its mass is rough.", "r²SCAN": -0.241, "LAK": -0.25}]}, {"quantity": "the lattice's mean linear strain over the dopants' density, in Å³", "methods_and_checks": [{"for": ["2.08% of the Hf sites (3.1×10²⁰ cm⁻³)", "4.17% of the Hf sites (6.2×10²⁰ cm⁻³)"], "about": "r²SCAN+rVV10 in VASP 6.6.1 (our patched build): the stress of an ordered supercell, relaxed at the undoped lattice, over the host's stiffness. Against measured lattices, for 17 dopants in Si, Ge, diamond, GaAs, GaSb and two oxides, the median error in the strain over the dopants' density was 0.25 Å³, or 9%, with every sign right, which passed our check. In those oxides, Nb's in SrTiO₃ was 1% too large, and Sn's in In₂O₃ 37% too small. It has no layered host. "}, {"for": ["11.1% of the Hf sites (1.7×10²¹ cm⁻³)"], "about": "r²SCAN+rVV10 in VASP 6.6.1 (our patched build): the stress of an ordered supercell, relaxed at the undoped lattice, over the host's stiffness. Against measured lattices, for 17 dopants in Si, Ge, diamond, GaAs, GaSb and two oxides, the median error in the strain over the dopants' density was 0.25 Å³, or 9%, with every sign right, which passed our check. In those oxides, Nb's in SrTiO₃ was 1% too large, and Sn's in In₂O₃ 37% too small. It has no layered host."}], "members": [{"member": "2.08% of the Hf sites (3.1×10²⁰ cm⁻³)", "note": "In r²SCAN, TASK and LAK it has a moment. In r²SCAN and LAK its carriers are neither clearly free nor clearly bound. In r²SCAN and LAK a band edge isn't well defined. In TASK other states lie between the host's edges, so the cell's own gap is narrower.", "r²SCAN+rVV10": -3.26}, {"member": "4.17% of the Hf sites (6.2×10²⁰ cm⁻³)", "note": "Another site or form lies close, and the other methods might prefer it. In r²SCAN, TASK and LAK it has a moment. In r²SCAN its carriers are neither clearly free nor clearly bound. In r²SCAN, TASK and LAK a band edge isn't well defined.", "r²SCAN+rVV10": -2.95}, {"member": "11.1% of the Hf sites (1.7×10²¹ cm⁻³)", "note": "In HSE06, r²SCAN, TASK and LAK it has a moment. In HSE06 and TASK its carriers are neither clearly free nor clearly bound. In HSE06 and TASK a band edge isn't well defined. In r²SCAN and LAK it mixes so much with the band that its mass is rough.", "r²SCAN+rVV10": -3.04}]}, {"quantity": "the strain across c over the dopants' density, in Å³", "methods_and_checks": [{"for": ["2.08% of the Hf sites (3.1×10²⁰ cm⁻³)", "4.17% of the Hf sites (6.2×10²⁰ cm⁻³)"], "about": "r²SCAN+rVV10 in VASP 6.6.1 (our patched build): the stress of an ordered supercell, relaxed at the undoped lattice, over the host's stiffness. Against measured lattices, for 17 dopants in Si, Ge, diamond, GaAs, GaSb and two oxides, the median error in the strain over the dopants' density was 0.25 Å³, or 9%, with every sign right, which passed our check. In those oxides, Nb's in SrTiO₃ was 1% too large, and Sn's in In₂O₃ 37% too small. It has no layered host. "}, {"for": ["11.1% of the Hf sites (1.7×10²¹ cm⁻³)"], "about": "r²SCAN+rVV10 in VASP 6.6.1 (our patched build): the stress of an ordered supercell, relaxed at the undoped lattice, over the host's stiffness. Against measured lattices, for 17 dopants in Si, Ge, diamond, GaAs, GaSb and two oxides, the median error in the strain over the dopants' density was 0.25 Å³, or 9%, with every sign right, which passed our check. In those oxides, Nb's in SrTiO₃ was 1% too large, and Sn's in In₂O₃ 37% too small. It has no layered host."}], "members": [{"member": "2.08% of the Hf sites (3.1×10²⁰ cm⁻³)", "note": "In r²SCAN, TASK and LAK it has a moment. In r²SCAN and LAK its carriers are neither clearly free nor clearly bound. In r²SCAN and LAK a band edge isn't well defined. In TASK other states lie between the host's edges, so the cell's own gap is narrower.", "r²SCAN+rVV10": -5.15}, {"member": "4.17% of the Hf sites (6.2×10²⁰ cm⁻³)", "note": "Another site or form lies close, and the other methods might prefer it. In r²SCAN, TASK and LAK it has a moment. In r²SCAN its carriers are neither clearly free nor clearly bound. In r²SCAN, TASK and LAK a band edge isn't well defined.", "r²SCAN+rVV10": -4.56}, {"member": "11.1% of the Hf sites (1.7×10²¹ cm⁻³)", "note": "In HSE06, r²SCAN, TASK and LAK it has a moment. In HSE06 and TASK its carriers are neither clearly free nor clearly bound. In HSE06 and TASK a band edge isn't well defined. In r²SCAN and LAK it mixes so much with the band that its mass is rough.", "r²SCAN+rVV10": -4.79}]}, {"quantity": "the strain along c over the dopants' density, in Å³", "methods_and_checks": [{"for": ["2.08% of the Hf sites (3.1×10²⁰ cm⁻³)", "4.17% of the Hf sites (6.2×10²⁰ cm⁻³)"], "about": "r²SCAN+rVV10 in VASP 6.6.1 (our patched build): the stress of an ordered supercell, relaxed at the undoped lattice, over the host's stiffness. Against measured lattices, for 17 dopants in Si, Ge, diamond, GaAs, GaSb and two oxides, the median error in the strain over the dopants' density was 0.25 Å³, or 9%, with every sign right, which passed our check. In those oxides, Nb's in SrTiO₃ was 1% too large, and Sn's in In₂O₃ 37% too small. It has no layered host. "}, {"for": ["11.1% of the Hf sites (1.7×10²¹ cm⁻³)"], "about": "r²SCAN+rVV10 in VASP 6.6.1 (our patched build): the stress of an ordered supercell, relaxed at the undoped lattice, over the host's stiffness. Against measured lattices, for 17 dopants in Si, Ge, diamond, GaAs, GaSb and two oxides, the median error in the strain over the dopants' density was 0.25 Å³, or 9%, with every sign right, which passed our check. In those oxides, Nb's in SrTiO₃ was 1% too large, and Sn's in In₂O₃ 37% too small. It has no layered host."}], "members": [{"member": "2.08% of the Hf sites (3.1×10²⁰ cm⁻³)", "note": "In r²SCAN, TASK and LAK it has a moment. In r²SCAN and LAK its carriers are neither clearly free nor clearly bound. In r²SCAN and LAK a band edge isn't well defined. In TASK other states lie between the host's edges, so the cell's own gap is narrower.", "r²SCAN+rVV10": 0.51}, {"member": "4.17% of the Hf sites (6.2×10²⁰ cm⁻³)", "note": "Another site or form lies close, and the other methods might prefer it. In r²SCAN, TASK and LAK it has a moment. In r²SCAN its carriers are neither clearly free nor clearly bound. In r²SCAN, TASK and LAK a band edge isn't well defined.", "r²SCAN+rVV10": 0.28}, {"member": "11.1% of the Hf sites (1.7×10²¹ cm⁻³)", "note": "In HSE06, r²SCAN, TASK and LAK it has a moment. In HSE06 and TASK its carriers are neither clearly free nor clearly bound. In HSE06 and TASK a band edge isn't well defined. In r²SCAN and LAK it mixes so much with the band that its mass is rough.", "r²SCAN+rVV10": 0.46}]}]}